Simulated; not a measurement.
{"formula": "AsI3", "space_group": "R-3", "property": "relaxed structure and ground state", "method": {"name": "optB88-vdW", "program": "VASP 6.6.1", "in_general": "The crystal is relaxed with density functional theory in VASP, a plane-wave PAW code, using optB88-vdW, a nonlocal van der Waals functional, with spin. DFT starts from a learned potential's guess (PET-MAD or PET-OMat) where that lies near the starting structure, and from the starting structure too where the guess goes far. A few collinear magnetic orders are tried wherever a moment survives, and the relaxation keeps the starting symmetry unless such an order lowers it. All this is at 0 K, for perfectly ordered crystals, without zero-point energy, spin–orbit coupling or a Hubbard U. VASP gives the energies, forces and stresses, and our own optimiser moves the atoms and the cell, with the stress corrected for the finite cutoff.", "caveats": ["Spin–orbit coupling, which is left out, may narrow this gap. In our tests on 207 iodides, pooled over methods from PBE and r²SCAN to hybrids and G₀W₀, it took 0.2 eV off the gap in the median, and up to 0.5."]}, "structure": {"cell": {"a": 7.179, "c": 20.275}, "sites": [["As", "6c", 0, 0, 0.1738], ["I", "18f", 0.0067, 0.329, 0.7496]], "relaxed_in": "optB88-vdW", "starting_structure": "a measured one from the Crystallography Open Database", "before_relaxation": {"space_group": "R-3", "cell": {"a": 7.208, "c": 21.436}, "sites": [["As", "6c", 0, 0, 0.1985], ["I", "18f", 0, 0.3182, 0.7489]]}}, "values": {"volume_Å3_per_atom": 37.7, "density_g_per_cm3": 5.02, "formation_energy_eV_per_atom": -0.189, "band_gap_eV": 1.95, "least_direct_gap_eV": 1.98, "magnetic_order": "none"}, "measured": ["Measured at an unlisted temperature: a = 7.208 Å and c = 21.436 Å (Trotter, Zeitschrift für Kristallographie 121, 81, 1965; COD 9008097). The relaxed volume is 6.2% smaller. In the measured cell, the relaxed fractional coordinates put every atom within 0.53 Å of its measured place."], "notes_on_the_results": {"notes": ["Relaxed AsI₃: space group R-3, 8 atoms in the primitive cell, 37.70 Å³ per atom, 5.02 g/cm³", "Neighbours: As has 6 I (3 at 2.81 and 3 at 3.01 Å) [AsI₆ octahedron]. I has 2 As at 2.81 and 3.01 Å (91° apart).", "The strongest bonds, judged by their lengths, form layers, and the shortest contact between those is I–I at 4.12 Å.", "DFT ends in this structure from a learned potential's guess, which lay near the starting structure.", "Formation energy: −0.189 eV per atom, from grey As (space group R-3m) and solid I₂ (space group Cmce).", "Magnetism: no moments survive from a start with parallel spins.", "Band gap (optB88-vdW): 1.95 eV, indirect, from a point near k = (0.29, −0.24, 0.28) to a point near k = (0.28, −0.13, 0.32). At their nearest, the two edges' k-points lie 0.11 Å⁻¹ apart. The least direct gap is 1.98 eV, at a point near k = (0.28, −0.13, 0.32). Spin–orbit coupling, which is left out, may narrow this gap. In our tests on 207 iodides, pooled over methods from PBE and r²SCAN to hybrids and G₀W₀, it took 0.2 eV off the gap in the median, and up to 0.5. Here k is in the reciprocal axes of the conventional cell."]}, "run_times": {"this_calculation": ["VASP, optB88-vdW single point (8 atoms, 16 k-points, spin-polarised, light settings): 44 s on 16 vCPUs (AMD EPYC).", "The learned potential PET-OMat, finite-difference Hessian to precondition DFT's relaxation, 3 runs (8 atoms): 12 to 13 s each on 4 vCPUs (AMD EPYC), summing to 37 s.", "VASP, optB88-vdW relaxation, 3 runs (8 atoms): from 96 s (16 k-points, 3 steps) to 4.2 min (81 k-points, 3 steps) on 16 vCPUs, summing to 9.4 min.", "VASP, optB88-vdW single point with band energies (8 atoms, 50 k-points, bands at 148 k-points): 1.9 min on 16 vCPUs (AMD EPYC).", "Together these used 3.3 vCPU-hours."]}}